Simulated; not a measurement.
{"formula": "C13H9NO6", "space_group": "P-1", "property": "band gap", "method": {"name": "HSE06, without phonons or spin–orbit coupling, but for the values that name the coupling", "program": "dft", "known_error": ""}, "notes": ["HSE06's band edges were sought on its k-mesh, at points where the ground state's bands lie at or near their edges, and where its own levels pointed to a narrower gap. So a place that symmetry doesn't fix is usually taken from those bands, and is only rough.", "Coordinates of k are in the reciprocal axes of the conventional cell."], "values": {"band_gap_eV": 2.99, "gap_type": "indirect, but nearly direct", "valence_top_at": "near k = (0.29, −0.21, 0.49)", "conduction_bottom_at": "Γ", "least_direct_gap_eV": 3.01, "least_direct_gap_at": "near k = (0.3, −0.15, 0.57)", "band_gap_with_spin_orbit_eV": 2.99}, "structure": {"cell": {"a": 7.262, "b": 8.096, "c": 9.654, "alpha": 87.34, "beta": 76.57, "gamma": 90.73}, "sites": [["C", "2i", 0.0372, 0.4156, 0.3463], ["C", "2i", 0.0678, 0.0755, 0.1644], ["C", "2i", 0.0792, 0.1858, 0.0381], ["C", "2i", 0.076, 0.6374, 0.1083], ["C", "2i", 0.0822, 0.7491, 0.989], ["C", "2i", 0.1013, 0.4018, 0.8], ["C", "2i", 0.122, 0.5134, 0.6829], ["C", "2i", 0.1905, 0.9159, 0.3406], ["C", "2i", 0.2205, 0.0227, 0.215], ["C", "2i", 0.2136, 0.4551, 0.2556], ["C", "2i", 0.2366, 0.5625, 0.1371], ["C", "2i", 0.2614, 0.2241, 0.9396], ["C", "2i", 0.3561, 0.8661, 0.3991], ["H", "2i", 0.027, 0.3269, 0.4357], ["H", "2i", 0.0883, 0.0477, 0.6843], ["H", "2i", 0.2178, 0.7803, 0.9172], ["H", "2i", 0.262, 0.5419, 0.617], ["H", "2i", 0.3128, 0.8435, 0.5143], ["H", "2i", 0.3623, 0.0593, 0.1588], ["H", "2i", 0.3749, 0.5916, 0.0691], ["H", "2i", 0.4126, 0.7516, 0.3517], ["H", "2i", 0.4706, 0.9588, 0.3714], ["O", "2i", 0.0273, 0.8613, 0.4015], ["O", "2i", 0.1071, 0.9704, 0.7678], ["O", "2i", 0.2593, 0.3321, 0.8235], ["O", "2i", 0.3695, 0.3191, 0.4079], ["O", "2i", 0.4148, 0.1735, 0.9454], ["O", "2i", 0.4783, 0.6289, 0.8113], ["N", "2i", 0.3797, 0.3765, 0.2864]], "relaxed_in": "r²SCAN+rVV10", "starting_structure": "a measured one from the Crystallography Open Database"}, "ground_state": {"method": "r²SCAN+rVV10", "program": "dft", "energy_above_hull_meV_per_atom": 345, "band_gap_eV": 2.29, "magnetic_order": "none"}, "notes_on_the_results": {"notes": ["Spin–orbit coupling doesn't change the gap in r²SCAN on this structure, and so is taken not to change HSE06's.", "The remaining notes are on the crystal's structure and ground state.", "Its volume ends 8% smaller than in the measured structure from which it began. The calculation leaves out thermal and zero-point expansion."]}, "run_times": {"this_property": ["HSE06 single point with band energies (58 atoms, 24 k-points, bands at 6 k-points): 65 s on 32 vCPUs (Intel Xeon).", "r²SCAN single point, 2 runs (58 atoms): 7 s (24 k-points) and 45 s (72 k-points) on 16 vCPUs.", "r²SCAN single point with band energies, 3 runs (58 atoms, 24 k-points): from 9 s (bands at 15 k-points) to 23 s (bands at 45 k-points) on 16 vCPUs, summing to 50 s.", "r²SCAN+SOC single point with band energies (58 atoms, 24 k-points, with a search for the band edges over many further k-points): 58 s on 16 vCPUs (Intel Xeon).", "Together these used 77 vCPU-minutes.", "Of these, the runs added for a study of the band edges with spin–orbit coupling (methods run: r²SCAN, r²SCAN+SOC) used 43 vCPU-minutes.", "A calculation may also rest on runs that weren't added for it."]}}